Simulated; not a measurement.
{"property": "migration barrier, by several methods", "host": "BN", "host_structure": "zinc-blende", "defect": "interstitial Ar", "charge": 0, "unpaired_electrons": 0, "definition": "The highest point of the lowest path that was found on which the guest can travel without end in at least one direction, counted from the defect's lowest form (a form is a relaxed local minimum), at a fixed charge and spin. As for diffusion in equilibrium, the path needn't pass through that form, though a guest that starts there has to get out of it first. The guest may take a host atom's site while that atom stays beside it (within 3.3 Å for the lowest form, unless the path has a lower one, and about 4.7 Å on the way, or 0.3 Å more in the larger cell). It leaves out the energy to form the defect, and any trapping at others. That path is r²SCAN's, for travel in all three dimensions. Only this charge was tried. It needn't be the stable one at a given Fermi level.", "in_every_method": "The structures are r²SCAN's, in fixed supercells on the host's r²SCAN lattice, and the other methods' values are at those. A method shares the doubts of those that it builds on. There is no zero-point, thermal or spin–orbit term, and the two functionals have no added dispersion term. The values are for supercells with no spin polarisation, and a state with opposite moments on two parts of the defect can be lower.", "check_against_measurements": "Only the two functionals were set against measurements of anything like this defect. The search can miss a lower form or path, which no later method would mend, and a measured barrier can include trapping or be along a harder direction.", "methods": [{"method": "r²SCAN", "program": "dft", "how": "Plane-wave PAW DFT, on the host's r²SCAN lattice, with the supercell fixed and all atoms free. Forms were relaxed from many starts and joined by climbing-image elastic bands, in r²SCAN at 420 eV, in 128 sites with one mean-value k-point. The search then went on from its low forms and hops in 432 sites with the Γ point. In all it took 120 relaxations and 88 bands in r²SCAN. r²SCAN's barrier is from single points on the deciding structures, at 520 eV with one mean-value k-point. Those runs were made earlier, and aren't among the times below.", "known_error": "It missed 10 loosely measured barriers of interstitials, most in nitrides, by 0.43 eV on average (at worst 1.15 too low).", "barrier_eV": 1.23}, {"method": "HSE06", "program": "dft", "how": "r²SCAN's value, plus the change from r²SCAN to HSE06 in self-consistent single points, in 128 sites at 520 eV with one mean-value k-point.", "known_error": "With its own structures it did about as well as r²SCAN on those.", "barrier_eV": 1.26}, {"method": "RPA+ on r²SCAN's orbitals", "program": "dft", "how": "r²SCAN's value, plus the change from r²SCAN to exact exchange with random-phase correlation and a local short-range correction, evaluated once on r²SCAN's orbitals. That is for the whole cell of 128 sites at 500 eV, without the cores' correlation, at the one k-point (½, ½, 0).", "known_error": "It wasn't checked on this sort of defect, and was no nearer than r²SCAN to other guests' measured barriers. Another k-point moved its change by up to 0.24 eV in a test with a small gap, and by 0.03 or less in four others.", "barrier_eV": 1.23, "each_run_with_its_scf": ["15.7 minutes on 32 vCPUs, with 21 GiB", "12.9 minutes on 32 vCPUs, with 22 GiB"]}, {"method": "RPA+ on HSE06's orbitals", "program": "dft", "how": "HSE06's value, plus the change from HSE06 to exact exchange with random-phase correlation and a local short-range correction, evaluated once on HSE06's orbitals. That is for the whole cell of 128 sites at 500 eV, without the cores' correlation, at the one k-point (½, ½, 0).", "known_error": "It wasn't checked on this sort of defect, and was no nearer than r²SCAN to other guests' measured barriers. Other k-points moved its change by up to 0.05 eV in five hops in Si and Ge.", "barrier_eV": 1.22, "each_run_with_its_scf": ["17.8 minutes on 32 vCPUs, with 27 GiB", "16.0 minutes on 32 vCPUs, with 28 GiB"]}, {"method": "CCSD(T) embedded in RPA+", "program": "dft", "how": "The value in RPA+ on HSE06's orbitals, plus the change when coupled cluster with singles, doubles and perturbative triples replaces it for 64 electrons on and around 1 Ar, 7 N and 7 B, in the same cell and at the same k-point. It keeps about 8 to 11 virtual natural orbitals for each occupied one, with an MP2 correction for more. The rest of the crystal stays in RPA+.", "known_error": "It wasn't checked on this sort of defect, and was no nearer than r²SCAN to other guests' measured barriers. A larger region or more virtual orbitals moved it by up to 0.03 eV in five simple closed-shell hops.", "barrier_eV": 1.21, "each_run_with_its_scf_and_rpa": ["47.5 minutes on 32 vCPUs, with 42 GiB", "48.6 minutes on 32 vCPUs, with 42 GiB"]}], "warnings_in_those_runs": {"correlation_precision": "With these settings, the correlated method runs partly below double precision."}, "structures": {"about": "r²SCAN's places in the smaller cell, in Å, of the atoms near the change, at the minimum and then at the saddle, where like atoms are paired by nearness. The saddle needn't lie beside the minimum, so the arrows needn't show a single hop, and an atom's periodic image may be nearer to the guest than the place that is shown. A star marks CCSD(T)'s region.", "unit_cell_ang": [[3.61, 0.0, 0.0], [0.0, 3.61, 0.0], [0.0, 0.0, 3.61]], "supercell_ang": [[0.0, 7.219, 7.219], [7.219, 0.0, 7.219], [7.219, 7.219, 0.0]], "atoms": ["Ar* 0.00 0.00 0.00 → -0.06 0.10 0.11", "N* -0.98 0.98 0.98 → -1.43 0.94 0.94", "B* -1.53 -0.30 1.53 → -1.62 -0.39 1.56", "B* -1.53 1.53 -0.30 → -1.62 1.55 -0.39", "B* 0.30 1.53 1.53 → 0.37 1.55 1.55", "B* 0.90 -0.90 -0.90 → 0.84 -0.81 -0.81", "B* -3.26 1.43 1.43 → -3.03 1.38 1.38", "N* -2.42 2.42 0.51 → -2.41 2.56 0.40", "N* -2.42 0.51 2.42 → -2.41 0.41 2.56", "N* -0.51 2.42 2.42 → -0.53 2.38 2.38", "N* 1.49 -1.49 0.42 → 1.46 -1.46 0.43", "N* 1.49 0.42 -1.49 → 1.46 0.43 -1.46", "N* -0.42 -1.49 -1.49 → -0.42 -1.44 -1.45", "B* -1.43 3.26 1.43 → -1.44 3.28 1.38", "B* -1.43 1.43 3.26 → -1.44 1.38 3.28", "N -2.27 -1.28 0.49 → -2.31 -1.34 0.49", "N -2.27 0.49 -1.29 → -2.31 0.49 -1.34", "N 1.28 0.49 2.27 → 1.27 0.50 2.27", "N 1.28 2.27 0.49 → 1.27 2.27 0.49", "B -3.19 -0.41 -0.41 → -3.19 -0.42 -0.42", "N -0.49 -1.28 2.27 → -0.50 -1.30 2.27", "N -0.49 2.27 -1.29 → -0.50 2.28 -1.30", "B 2.23 1.35 -0.43 → 2.24 1.36 -0.43", "B -1.35 -2.23 -0.43 → -1.37 -2.24 -0.42", "B 2.23 -0.43 1.35 → 2.24 -0.43 1.36", "B 0.43 -2.23 1.35 → 0.43 -2.24 1.37", "B -1.35 -0.43 -2.23 → -1.37 -0.42 -2.24", "B 0.43 1.35 -2.23 → 0.43 1.37 -2.24", "N -4.10 0.50 0.50 → -4.05 0.49 0.49", "B 0.41 -0.41 3.19 → 0.39 -0.41 3.20", "B 0.41 3.19 -0.41 → 0.39 3.19 -0.41", "N -0.50 0.50 4.10 → -0.48 0.48 4.12", "N -0.50 4.10 0.50 → -0.48 4.12 0.48", "N 3.13 0.47 0.47 → 3.12 0.47 0.47", "N -0.47 -3.13 0.47 → -0.47 -3.13 0.48", "N -0.47 0.47 -3.13 → -0.47 0.48 -3.14", "N -4.13 2.32 2.32 → -4.08 2.31 2.31", "B -3.22 -0.42 3.22 → -3.24 -0.47 3.29", "B -3.22 3.22 -0.42 → -3.24 3.29 -0.47"]}, "run_times": ["r²SCAN single point, in the DFT code, 2 runs (129 atoms): 8 to 9 s each on 16 vCPUs (AMD EPYC).", "HSE06 single point, in the DFT code, 2 runs (129 atoms): 32 s each on 16 vCPUs (AMD EPYC).", "RPA+ single point on r²SCAN's orbitals, in the DFT code, 2 runs (129 atoms): 775 to 946 s each on 32 vCPUs (AMD EPYC).", "RPA+ single point on HSE06's orbitals, in the DFT code, 2 runs (129 atoms): 963 to 1,069 s each on 32 vCPUs (AMD EPYC).", "CCSD(T) within RPA+ single point on HSE06's orbitals, in the DFT code, 2 runs (129 atoms): 2,853 to 2,916 s each on 32 vCPUs (AMD EPYC)."]}